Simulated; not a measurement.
{"material": "amorphous Sn₅₁In₂₃Hf₁₇Zn₉ oxide", "nominal_atomic_percent": {"Hf": 6.08, "In": 8.23, "O": 64.22, "Sn": 18.25, "Zn": 3.22}, "how_its_cells_were_made": "The learned potential PET-MAD-S 1.6 cooled 6 melts of about 98 atoms (starting temperature 3600 to 4000 K) at 78 to 250 K/ps, with its pressure corrected to DFT's, to 45% of their starting temperature, and then to 300 K in a few ps. VASP, in r²SCAN+rVV10 without spin, then relaxed each glass's atoms and volume at 0 K. Springs kept the hot anions from pairing. So fast a quench leaves more disorder than a real glass has, and the composition may really crystallise or unmix.", "cell": "Number 3 of 6. One cell's values scatter about the glass's.", "atoms_in_the_cell": {"Hf": 6, "In": 8, "O": 63, "Sn": 18, "Zn": 3}, "structure": {"method": "A learned potential's quench, last relaxed in r²SCAN+rVV10 by our DFT code.", "cubic_cell_side_angstrom": 10.819, "positions_angstrom": {"Hf": [[0.74, 8.35, 8.4], [9.37, 8.51, 0.32], [6.85, 8.47, 2.44], [5.85, 2.5, 0.21], [7.47, 5.42, 0.45], [1.38, 5.89, 10.49]], "In": [[4.48, 3.8, 2.99], [3.5, 8.07, 3.87], [9.63, 3.07, 0.13], [6.07, 2.1, 6.68], [6.58, 5.94, 5.45], [9.13, 8.3, 5.97], [4.54, 6.56, 0.62], [0.5, 0.35, 10.56]], "O": [[4.29, 1.73, 3.99], [9.12, 2.15, 3.32], [1.68, 4.53, 1.32], [5.31, 0.58, 1.11], [2.77, 3.83, 4.16], [10.26, 7.51, 4.47], [6.33, 4.31, 6.78], [7.98, 1.77, 7.46], [6.02, 4.66, 3.93], [2.37, 0.47, 6.51], [9.65, 9.99, 9.67], [5.34, 6.71, 9.3], [6.98, 9.57, 8.77], [4.02, 2.9, 1.19], [10.09, 1.24, 5.94], [0.29, 2.14, 1.11], [1.99, 1.86, 9.44], [9.75, 7.36, 7.73], [5.19, 9.45, 3.75], [1.78, 9.17, 4.56], [9.97, 1.75, 9.21], [10.15, 10.14, 4.13], [5.25, 10.62, 6.6], [10.32, 4.84, 10.15], [0.57, 6.77, 2.28], [8.65, 4.74, 2.0], [7.16, 7.8, 4.35], [8.43, 5.11, 4.66], [3.71, 6.06, 2.62], [0.11, 4.49, 3.68], [10.72, 9.51, 6.93], [7.41, 10.52, 3.12], [2.44, 8.79, 2.17], [7.54, 9.35, 0.69], [6.99, 1.86, 4.79], [5.6, 4.69, 0.19], [8.29, 6.98, 10.16], [1.3, 1.34, 4.15], [10.66, 9.65, 1.36], [7.92, 10.03, 5.93], [4.97, 2.98, 9.11], [7.15, 7.5, 6.84], [4.96, 8.74, 0.96], [9.68, 4.42, 7.19], [7.68, 3.31, 0.21], [1.4, 3.04, 6.86], [2.53, 4.33, 9.85], [6.92, 1.01, 10.03], [0.04, 7.45, 10.19], [7.55, 4.92, 9.13], [2.77, 7.31, 10.74], [2.25, 6.53, 4.92], [2.58, 8.51, 7.41], [3.78, 5.03, 7.53], [6.41, 6.67, 1.64], [1.57, 9.62, 9.7], [4.05, 2.48, 6.72], [2.31, 0.52, 0.88], [4.67, 7.44, 5.69], [4.18, 10.1, 9.57], [1.45, 6.38, 8.31], [6.34, 2.58, 2.32], [8.8, 7.62, 2.13]], "Sn": [[2.24, 2.67, 0.47], [5.67, 0.7, 3.1], [6.09, 9.04, 5.74], [0.79, 10.63, 5.52], [2.92, 3.21, 8.24], [8.62, 0.58, 4.55], [5.6, 4.86, 8.57], [9.32, 5.7, 8.63], [7.67, 3.54, 3.56], [0.52, 8.76, 3.02], [8.29, 0.31, 8.72], [1.85, 5.38, 3.24], [3.0, 9.46, 0.35], [2.74, 2.11, 5.27], [5.95, 10.07, 10.49], [10.26, 2.6, 7.34], [9.63, 6.03, 3.29], [2.93, 6.66, 6.8]], "Zn": [[3.61, 10.22, 7.65], [0.17, 2.58, 3.23], [6.94, 7.66, 8.76]]}}, "density": {"method": "The volume that VASP's r²SCAN+rVV10 gave after the learned potential's quench.", "known_error": "It was 4% from the measured density (root mean square) in 45 oxide glasses and dense films.", "g_per_cm3": 6.99}, "thermal_conductivity": {"method": "Calculated by the harmonic theory of Allen and Feldman, in r²SCAN+rVV10 without spin, by our plane-wave PAW DFT code. That relaxed the cell's atoms again at its volume, to 0.003 eV/Å, and found its force constants by perturbation theory, at 500 eV and Γ. They were interpolated to 4×4×4 wavevectors, with the long-ranged forces of the Born charges. A mode's diffusivity sums its couplings to the others by the heat flux, and we gave that sum's delta function a Gaussian's standard deviation of 1.1 meV, which is four spacings of the lower half of the modes. The modes have Bose–Einstein statistics, and the structure is frozen at every temperature. Anharmonicity, the long free paths of sound waves, any electrons' heat and a film's interfaces are left out.", "known_error": "It usually reads low, and it failed its check on films. For about 55 bulk oxide glasses at room temperature, it gave a median 0.8 of the measured value, and 0.65 to 1.1 for eight in ten. About a quarter of those were measured as diffusivities, which we multiplied by our own heat capacities. For 19 oxide and nitride films the median was 0.8 too, but that range was 0.5 to 1.6, and it predicted the changes between one laboratory's films no better than assuming none. In–Zn and In–Ga–Zn oxides read 0.45 to 0.75, and no oxide of Hf or Zr could be checked. Other temperatures are nearly unchecked, and the cold values can be much lower still, as Si₃N₄'s was at 100 K.", "at_300_k_w_per_m_k": 0.786, "along_x_y_and_z_at_300_k_w_per_m_k": [0.856, 0.802, 0.701], "by_temperature_w_per_m_k": {"100 K": 0.427, "150 K": 0.569, "200 K": 0.668, "250 K": 0.738, "300 K": 0.786, "400 K": 0.846, "500 K": 0.878, "600 K": 0.898}}, "dielectric_response": {"method": "Perturbation theory in r²SCAN+rVV10 by our DFT code, on a shifted 2×2×2 mesh, with the ions' part from the harmonic modes at Γ. One soft mode can dominate that part in a cell.", "known_error": "These weren't themselves checked against measurements. In 356 oxide cells both constants were a median 2% above those of a method in VASP, whose static constant erred by about 25% against measured oxides. That one was 1.6 to 1.8 times too high for five of nine films with much La or Zr, and only 0.4 to 0.6 of the four highest measured constants, those of Nb₂O₅, SrTa₂O₆, LaLuO₃ and a bismuth borate.", "electronic_dielectric_constant": 4.27, "static_dielectric_constant": 15.9, "mean_born_charges_e": {"Hf": 4.9, "In": 3.36, "O": -2.17, "Sn": 4.08, "Zn": 2.25}}, "notes_on_the_results": {"remarks": ["2 of the 6 melts showed Bragg peaks at first, and ended amorphous only when cooled again, faster."]}, "run_times": ["r²SCAN+rVV10 relaxation, perturbation theory with a field and Allen–Feldman sums in our DFT code (98 atoms): 667 s on 16 vCPUs (AMD EPYC)."]}